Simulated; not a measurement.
{"formula": "NdIrSi3", "space_group": "I4mm", "property": "Bader charges", "method": {"name": "r²SCAN, with Bader's analysis of the density", "program": "our DFT code", "known_error": "In our tests on ten compounds of lanthanides with 4f in the core, our DFT code's charge on the lanthanide was 0.03 to 0.08 e higher than VASP's, and no other element's differed by more."}, "notes": ["Sites are numbered by element in the order of the structure's list, and are given only where an element's atoms differ by 0.05 e or more.", "A Bader charge is not an oxidation state: in a salt it's usually smaller, and in an alloy it also counts how the atoms share the space.", "Our own script averages the atoms' charges, and gives any maximum of the density on a bond between two like atoms of a non-metal or metalloid to those atoms.", "Electrons between the atoms, as in an electride, count as an atom's unless the density has a maximum there.", "The values leave out spin–orbit coupling.", "The remaining notes are on the crystal's structure and ground state.", "Nd is calculated as trivalent, with its 4f electrons held in the core, so their moment and levels are left out. Its PAW file is pslibrary's, regenerated with an added f projector that was set by agreement with VASP.", "The ground state's values with spin–orbit coupling are our DFT code's without it, plus the changes that VASP finds in r²SCAN, since our DFT code can't add it with our PAW files that hold 4f electrons in the core."], "values": {"mean_charges_e": {"Nd": 1.62, "Ir": -2.37, "Si": 0.25}, "charges_of_unlike_sites_e": {"Si1": -0.24, "Si2": 0.49}, "mean_basin_volumes_Å3": {"Nd": 18.5, "Ir": 25.3, "Si": 14.9}}, "structure": {"cell": {"a": 4.246, "c": 9.818}, "sites": [["Nd", "2a", 0, 0, 0], ["Ir", "2a", 0, 0, 0.3445], ["Si", "2a", 0, 0, 0.5848], ["Si", "4b", 0, 0.5, 0.2357]], "relaxed_in": "r²SCAN", "starting_structure": "a calculated one from the Materials Project"}, "ground_state": {"method": "r²SCAN", "program": "our DFT code", "energy_above_hull_meV_per_atom": 0, "magnetic_order_without_4f_moments": "none"}, "run_times": {"this_property": ["Our DFT code, r²SCAN single point with Bader charges (5 atoms, 972 k-points): 17 s on 4 vCPUs (AMD EPYC)."]}}